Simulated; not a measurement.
{"formula": "Ca4Ni2Zn3", "space_group": "C2/m", "property": "orbital make-up of the electronic states", "method": {"name": "r²SCAN, with Löwdin's projections of the states", "program": "our DFT code", "known_error": "In our tests on 61 crystals, our DFT code and VASP agreed within 0.05 eV on a centre and 1 point on a share nine times in ten, but another choice of orbitals often changes a share by 10 to 60% of itself, and typically moves a centre by 0.1 eV, or by 0.3 for an early metal's d and 0.7 for a metal's p."}, "notes": ["Our DFT code projects the states on free atoms' orbitals, made orthogonal by Löwdin's method, and our own script averages over energy, so counts and shares are approximate.", "A shell's centre is the mean energy of the middle 80% of its filled states, over all its element's atoms, and its marks are the means around their 10% and 90% points. Its count includes its share of the bonds, so a formally empty shell has one too.", "In our tests against measurement (in arXiv:1505.05245 and arXiv:2007.11150), r²SCAN put the d states of Zn and Cd 1.6 to 3.2 eV too high.", "Energies are from the Fermi level, and states are counted down to −12 eV, or −17 for Zn 3d. A shell may have gaps between its marks, so its centre is a mean and needn't be a level. Weight in a distant band can pull a mark far out, and the centre too.", "Densities of states are of both spins, and are converged to about 5%, except beside narrow peaks and in dips. Those at the Fermi level are averaged over about 0.1 eV, so beside a steep edge they take in its tail.", "The empty d shell of Ca is projected on for the shares, and not for the counts.", "The d shell of Ca is wide enough to take in part of the neighbours' states, so its weight at the Fermi level can be too high."], "caution": "Some of these results are doubtful; see the notes after them.", "values": {"filled_shells": {"Ni 3d": {"electrons_per_atom": 9.1, "centre_eV": -1.64, "lower_mark_eV": -2.4, "upper_mark_eV": -1.0}, "Zn 3d": {"electrons_per_atom": 10.0, "centre_eV": -7.27, "lower_mark_eV": -7.6, "upper_mark_eV": -7.0}}, "states_at_the_fermi_level_per_eV_per_atom": 0.51, "mean_states_per_eV_per_atom_in_ranges_from_the_fermi_level": {"−1.5 to 0 eV": 0.85, "−0.3 to 0 eV": 0.53, "0 to 0.3 eV": 0.54, "0 to 1.5 eV": 0.67}, "shares_at_the_fermi_level_percent": {"Ca 3d": 42, "Ni 3d": 15, "Zn 3d": 1, "the rest": 43}, "states_at_the_fermi_level_per_eV_per_atom_of_its_element": {"Ca 3d": 0.48, "Ni 3d": 0.35, "Zn 3d": 0.008}}, "structure": {"cell": {"a": 15.442, "b": 3.921, "c": 7.085, "beta": 109.49}, "sites": [["Ca", "4i", 0.2306, 0, 0.1894], ["Ca", "4i", 0.4253, 0, 0.628], ["Ni", "4i", 0.4127, 0, 0.0481], ["Zn", "2a", 0, 0, 0], ["Zn", "4i", 0.0978, 0, 0.7523]], "relaxed_in": "r²SCAN", "starting_structure": "a calculated one from the Alexandria database"}, "ground_state": {"method": "r²SCAN", "program": "our DFT code", "energy_above_hull_meV_per_atom": 13, "magnetic_order": "none"}, "notes_on_the_results": {"notes": ["Within 1.5 eV of the Fermi level the density of states, per eV and atom and averaged over about 0.1 eV, is highest (1.89) at the lower end of that range. Within 1.5 eV of the Fermi level it is lowest (0.50) at +0.45 eV.", "The rest of the states lies in shells that aren't named, such as most elements' outer s, or in no orbital, as between the atoms. At the Fermi level it is so large that the named shells are a poor description. Most metals' empty p shells aren't projected on, so their neighbours' counts and shares take in part of that weight."]}, "run_times": {"this_property": ["Our DFT code, r²SCAN single point with density of states, 2 runs (9 atoms, 486 k-points, 2,890-point k-mesh for the density of states): 65 to 76 s each on 16 vCPUs (AMD EPYC).", "Of these, the runs added for the analysis of the shells (methods run: r²SCAN) used 20 vCPU-minutes.", "Of these, the runs added for the analysis of the Fermi level (methods run: r²SCAN) used 17 vCPU-minutes.", "A calculation may also rest on runs that weren't added for it."]}}